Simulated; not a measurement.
{"formula": "CaRhBN", "space_group": "P4/nmm", "property": "electric field gradients and quadrupole couplings", "method": {"name": "r²SCAN", "program": "dft", "known_error": "In our tests on 74 crystals, 83 quadrupole couplings of various elements lay typically 10% from the measured ones, and within 25% four times in five, though small ones can be far off."}, "notes": ["The gradients are for atoms at rest. Vzz is the tensor's principal value of largest size. A coupling is the size of eQVzz/h, for the isotope's tabulated quadrupole moment Q (Stone, IAEA, INDC(NDS)-0833, 2021)."], "caution": "Some of these results are doubtful; see the notes after them.", "structure": {"origin_choice": 2, "cell": {"a": 3.663, "c": 7.731}, "sites": [["Ca", "2c", 0.25, 0.25, 0.3442], ["Rh", "2a", 0.75, 0.25, 0], ["B", "2c", 0.25, 0.25, 0.832], ["N", "2c", 0.25, 0.25, 0.654]], "relaxed_in": "r²SCAN", "starting_structure": "a calculated one from the Alexandria database"}, "values": {"sites": {"Ca": {"Vzz_1e21_V_per_m2": -0.62, "asymmetry": 0.0, "isotope": "43Ca", "quadrupole_coupling_size_MHz": 0.614, "highest_NQR_line_MHz": 0.132}, "Rh": {"Vzz_1e21_V_per_m2": 1.55, "asymmetry": 0.0}, "B": {"Vzz_1e21_V_per_m2": -2.3, "asymmetry": 0.0, "Vzz_axis": "along c (towards a neighbouring N)", "isotope": "11B", "quadrupole_coupling_size_MHz": 2.26, "highest_NQR_line_MHz": 1.13}, "N": {"Vzz_1e21_V_per_m2": -2.44, "asymmetry": 0.0, "isotope": "14N", "quadrupole_coupling_size_MHz": 1.21, "highest_NQR_line_MHz": 0.904}}}, "ground_state": {"method": "r²SCAN", "program": "dft", "energy_above_hull_meV_per_atom": 14, "magnetic_order": "none"}, "notes_on_the_results": {"notes": ["By Löwdin's projections, B's p orbital along the axis of Vzz holds 0.88 electrons, and the two across it 0.74 each on average. These counts move charge from anions to cations, so they compare only between sites with like neighbours, and to about 0.03 electron. In our tests an imbalance of under 0.2 electron followed the gradient poorly.", "At Ca, Rh and N, a coarser mesh of k-points may change the gradient by up to a quarter, or by 0.04 × 10²¹ V/m² where it is small."]}, "run_times": {"this_property": ["r²SCAN single point with electric field gradients (8 atoms, 3,872 k-points): 12 s on 16 vCPUs (AMD EPYC).", "r²SCAN single point with electric field gradients (8 atoms, 1,728 k-points): 17 s on 4 vCPUs (AMD EPYC).", "r²SCAN single point (8 atoms, 968 k-points): 15 s on 4 vCPUs (AMD EPYC).", "Together these used 5.3 vCPU-minutes."]}}